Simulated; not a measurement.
{"fragment": "SiH3SiH2SiH2", "formula": "Si3H7", "covered_by": "CO*, 4 in the cell, or 3.6 a nm²", "face": "CoSi₂(111)", "about": "Part of a network of reactions for the thermal atomic layer deposition of CoSi2 on itself. The slab was cut from the crystal at rev-vdW-DF2's lattice (a = 5.349 Å), and is 10.7 Å thick, with its lowest 50% of atoms held and Si outermost. In rev-vdW-DF2 it had the lowest surface energy of 18 endings of 9 low-index faces that aren't polar, each in its smallest cell, at chemical potentials midway between those of the film's equilibria with its two neighbouring solids. In rev-vdW-DF2's tests of this slab with Cl, CO and an adatom, a finer k-mesh than the energies' moved an energy of adsorption by up to 0.02 eV (1.6%), a wider cell (where the site was the same) by 0.01 eV (1.2%), and more held layers by 0.09 eV (7.5%), where the percentages are of those energies' mean size.", "method": "Plane-wave PAW DFT in our DFT code. rev-vdW-DF2 made the structures and vibrations, from starts that learned potentials proposed, and r²SCAN+rVV10, optB88-vdW and RPBE are single points on those structures. optB88-vdW is close kin to rev-vdW-DF2, so their agreement shows little. RPBE has no dispersion, so it binds large fragments too weakly, to the slab and to each other. A star marks what is adsorbed. Energies are electronic, with no zero-point energy unless they say so. PET-MAD ran with D3 dispersion. The slab is Co36Si72, with its lowest 54 atoms held, in a cell of 1.12 nm² by 30 Å, with a dipole correction. Its k-mesh is 2×2 shifted for structures and 3×3 shifted for energies, which are extrapolated from a Gaussian smearing of 0.2 eV. Each energy had a search for lower electronic states. rev-vdW-DF2's also tested for a magnet, and the other methods have spin only where it found one. In a bond or a structure the slab's atoms are marked (s) and the layer's (l), and z is from the slab's highest atom under the layer alone. Atoms count as bonded within 1.22 times the sum of their covalent radii plus 0.1 Å, and hollows of different stacking aren't told apart. Wavenumbers are with the slab held still, so by the reduced mass the stretch of a bond to one of its atoms is too low, by up to about half where that atom is much the lighter. The layer is held still too, so the stretch of a heavy atom's bond to one of its light atoms can be several times too low. The layer's copies are spectators, and whatever the equation names is added to them. Every structure has that same count, which stay whole on the slab but are arranged anew, and its energy is taken against the layer alone, as its own search arranged it, which needn't be the lowest way. What is added can squeeze the spectators into the rest of a small cell, which can cost more than on a wide face at this coverage. Only a metal atom that is added, bare or in a complex, may bond to spectators, and not if one of its ligands is their like. Any other bond to one counts as another species, and so as another step. Whether such a layer would form, or last at a process's temperature, isn't tested here.", "the_layer_alone_in_rev-vdW-DF2": {"copies_by_their_bonds": {"C to 1 Co": 4}}, "known_errors": ["Against 9 binding energies of H, O and small molecules on Ru, Rh and Ir, derived from measurements, the mean absolute error was 0.33 eV (29% of the mean size) in rev-vdW-DF2, 0.49 (43%) in r²SCAN+rVV10, 0.33 (29%) in optB88-vdW and 0.29 (25%) in RPBE. In rev-vdW-DF2, all of them were too strong. RPBE's error is mostly that of NH₃ and two alkanes, which it binds too weakly or not at all. In rev-vdW-DF2, 7 differences between them of over 0.2 eV (0.61 on average) were 25% off, and 100% had the right sign. So rev-vdW-DF2 missed our pass mark (0.2 eV and 25%, with differences under 50% off and 85% right in sign). Trends between faces are barely tested. No measured case had a halogen, a precursor or a large ligand, or was on Mo or a compound.", "That check is of clean faces. Among spectators only two values were checked, water's binding among O on Ru and CO's barrier to burning among O on Rh (with 0.44 of a layer, against the measured 0.5), and the mean absolute error was 0.18 eV (20% of the mean size) in rev-vdW-DF2, 0.33 (37%) in r²SCAN+rVV10, 0.18 (21%) in optB88-vdW and 0.27 (30%) in RPBE. These are too few for a pass.", "A lower arrangement may exist. A fragment that is no step's reactant has seldom had such a start.", "Of 161 random states and tops on covered faces, a search twice as long from another seed found one lower by over 0.1 eV for 29 (18%), by 1.12 eV at most, and only a higher one for 25. It found one for 1 of the 2 that had none.", "In 14 random cases with no spin in the narrower cells, VASP's r²SCAN+rVV10 gave the saddles' heights over their two ends within 0.008 eV of this program's on average (1.0% of their mean size), and 0.04 eV at worst."], "search": "The learned potential PET-MAD relaxed 65 starts, and then 32 changes to the lowest. One more had DFT's state on the clean face, held while the spectators settled. Some were set aside, as it broke up (15 starts); it bonded to a spectator (4 starts). Another learned potential relaxed the lowest again. DFT relaxed 6 of the proposed structures.", "reaction": "3 SiH4(g) → SiH3SiH2SiH2* + 2.5 H2(g)", "its_energy_eV": {"covered": {"rev-vdW-DF2": -0.78, "r²SCAN+rVV10": -0.96, "optB88-vdW": -0.7, "RPBE": 0.37, "range": "1.33 eV, 189% of their mean size (0.26 eV without RPBE)", "signs": "differ, but only by RPBE's"}, "clean": {"rev-vdW-DF2": -1.04, "r²SCAN+rVV10": -1.11, "optB88-vdW": -0.97, "RPBE": -0.09}}, "rise_from_the_clean_face_eV": {"rev-vdW-DF2": 0.26, "r²SCAN+rVV10": 0.15, "optB88-vdW": 0.27, "RPBE": 0.46, "range": "0.31 eV, 109% of their mean size (0.12 eV without RPBE)", "signs": "agree"}, "in_rev-vdW-DF2": {"bonded": "Si to 1 Co and 2 Si; H to 1 Si", "bonded_on_the_clean_face": "Si to 1 Co and 2 Si", "bonds_to_the_slab_Å": {"Si1–Co(s)": [2.27], "Si1–Si(s)": [2.52, 2.91], "H3–Si(s)": [1.76]}, "own_bonds_Å": {"Si1–H2": 1.5, "Si1–H3": 1.64, "Si1–Si4": 2.37, "Si4–H5": 1.5, "Si4–H6": 1.49, "Si4–Si7": 2.36, "Si7–H8": 1.49, "Si7–H9": 1.49, "Si7–H10": 1.49}, "bader_charge_e": -0.03, "bader_charges_e": {"Si1": 1.07, "Si4": 1.33, "Si7": 2.02}, "work_function_eV": {"the_layer_alone": 5.38, "with_it": 4.95}, "wavenumbers_cm-1": "42 56 75 91 139 183 206 247 348 380 422 460 483 491 628 651 736 748 828 875 892 908 1058 1506 2083 2117 2136 2150 2155 2165", "to_the_nearest_spectators_Å": ["H3–C(l) 2.58", "H3–C(l) 2.62", "H2–C(l) 2.91"], "structure_Å": "Si1 0.00 0.00 1.72; H2 -1.26 -0.15 2.52; H3 -0.02 1.64 1.81; Si4 1.78 -0.33 3.25; H5 1.23 0.19 4.54; H6 2.95 0.51 2.85; Si7 2.42 -2.59 3.50; H8 1.28 -3.50 3.21; H9 3.57 -2.91 2.60; H10 2.85 -2.77 4.92; Co(s) -0.08 -0.25 -0.54; Si(s) 1.87 -1.37 -0.05; Si(s) -0.07 1.91 0.07; C(l) 1.99 3.21 1.44; C(l) -2.07 3.24 1.45; C(l) -3.98 -0.28 1.47"}, "doubts": ["Some of these results are doubtful; see the notes after them."], "notes_on_the_results": {"doubts": ["SiH3SiH2SiH2* on the clean face has a pose 0.38 eV lower in rev-vdW-DF2 that counts as broken, though its Si–H distance is only 2.06 Å, so its energy depends on where a bond is taken to end.", "In rev-vdW-DF2 2 of 4 starts of SiH3SiH2SiH2* on the clean face didn't stay as they were. The lowest of those became SiH3SiHSiH2* + H*, 0.38 eV below the given state, which may be short-lived."]}, "run_times": ["a search for a fragment's layers with the learned potential PET-MAD (144 atoms): 5,457 s on 16 vCPUs (AMD EPYC).", "anneals by molecular dynamics, and relaxations with a learned potential, and not DFT (116 atoms): 148 s on one shared H100.", "relaxations with a learned potential, and not DFT, 2 runs (116 to 126 atoms): 1 s each on one shared H100.", "rev-vdW-DF2 relaxation of a slab in our DFT code, 10 runs (116 to 126 atoms): 94 to 298 s each on 16 vCPUs (AMD EPYC, Intel Xeon).", "rev-vdW-DF2 single point on a slab in our DFT code, with a search for lower electronic states, 5 runs (116 to 126 atoms): 44 to 869 s each on 16 vCPUs (AMD EPYC, Intel Xeon).", "a search for a fragment's poses with the learned potential PET-MAD (118 atoms): 792 s on 16 vCPUs (AMD EPYC).", "a search for a fragment's poses among spectators with the learned potential PET-MAD (126 atoms): 676 s on 16 vCPUs (AMD EPYC).", "a search for spectators' places around a held fragment with the learned potential PET-MAD (126 atoms): 192 s on 16 vCPUs (AMD EPYC).", "r²SCAN+rVV10 single point on a slab in our DFT code, with a search for lower electronic states, 2 runs (116 to 126 atoms): 193 to 807 s each on 16 vCPUs (AMD EPYC, Intel Xeon).", "optB88-vdW single point on a slab in our DFT code, with a search for lower electronic states, 2 runs (116 to 126 atoms): 74 to 160 s each on 16 vCPUs (AMD EPYC).", "RPBE single point on a slab in our DFT code, with a search for lower electronic states, 2 runs (116 to 126 atoms): 39 to 138 s each on 16 vCPUs (AMD EPYC, Intel Xeon).", "rev-vdW-DF2 force constants of an adsorbate by finite differences in our DFT code, 2 runs (126 atoms): 691 to 1,384 s each on 16 vCPUs (Intel Xeon)."]}